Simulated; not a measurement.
{"material": "amorphous Hf₈₆Al₁₄ oxynitride with 49% N", "family": "amorphous high-κ oxides", "design": {"base": "Hf", "second": "Al", "second_percent": 14, "third": null, "third_percent": 0, "fourth": null, "fourth_percent": 0, "nitrogen": 49}, "nominal_atomic_percent": {"Al": 5.49, "Hf": 33.72, "N": 29.79, "O": 31.0}, "method": "One cell of this glass, which learned potentials quenched from the melt and DFT then relaxed. One cell's values scatter about the glass's. Springs kept the hot anions from pairing. So fast a quench leaves more disorder than a real glass has, and the composition may really crystallise or unmix. VASP then calculated the cells in r²SCAN+rVV10 at one k-point, without spin. A cell counts as relaxed if no force is over 0.15 eV/Å. A learned potential proposes how the ions follow a strain or a field, and directions in which it slides are pinned. That can leave one cell's modulus a fifth too high. The moduli are Voigt's averages, an upper bound. Neighbours are counted within 1.32 times the cation's usual distance to its three nearest anions, and their means are over the cations. The mean bond length averages each kind of bond's median. The formation energy is from the elements' crystals and molecules, whose runs had their own cutoff and k-meshes, with no correction. The electrons' responses are plain r²SCAN's. The spectrum is of independent electrons on a finer mesh, with the empty bands raised by HSE06's shift. Tauc's line is fitted where α is 30,000 to 200,000 per cm, and no gap is given where it ends well below the cells' lowest transitions. The index is at 633 nm, from ε∞ in a finite field, with that spectrum's dispersion.", "check_against_measurements": {"summary": "Against measurements on dense films and bulk glasses of oxides and oxynitrides, this method's mean error, and its root-mean-square error in a change, were: density 1% low and 5% (45 cases); Young's modulus 18% low and 21% (29 cases); index 1% high and 3% (34 cases); dielectric constant κ 3% low and 37% (76 cases); Tauc gap 13% low and 23% (31 cases, and 1 with no value). Over amorphous materials of all sorts, they were 1% high and 2% for 50 bond lengths, and 1% high and 13% for 53 coordination numbers. No formation energy or thermal conductivity was compared.", "properties": {"density": {"bar": "met", "least_change_taken_as_resolved": "12%"}, "Young's modulus": {"bar": "missed, with an error in a change of 21% (23% among films), against a bar of 11% and 64% for predicting no change", "least_change_taken_as_resolved": "26%"}, "refractive index": {"bar": "missed, with an error in a change of 4.1% among films, against a bar of 3.5% and 19% for predicting no change", "least_change_taken_as_resolved": "7%"}, "dielectric constant κ": {"bar": "missed, with an error in a change of 37% (45% among films), against a bar of 15% and 90% for predicting no change", "least_change_taken_as_resolved": "57%"}, "Tauc gap": {"bar": "missed, with an error in a change of 23%, against a bar of 9% and 39% for predicting no change", "least_change_taken_as_resolved": "26%"}, "mean bond length": {"bar": "missed, with an error in a change of 2.7% among films, against a bar of 2% and 22% for predicting no change", "least_change_taken_as_resolved": "4%"}, "mean coordination number": {"bar": "missed, with an error in a change of 13% (15% among films), against a bar of 10% and 69% for predicting no change", "least_change_taken_as_resolved": "17%"}}}, "atoms_in_the_cell": {"Al": 6, "Hf": 34, "N": 30, "O": 32}, "density_g_per_cm3": 9.547, "youngs_modulus_gpa": 169.814, "mean_coordination": 5.875, "mean_bond_length_angstrom": 2.119, "formation_energy_ev_per_atom": -2.662, "bulk_modulus_gpa": 154.866, "shear_modulus_gpa": 64.458, "failures": [], "structure_from_the_learned_potential": {"cubic_cell_side_angstrom": 10.774, "positions_angstrom": {"Al": [[3.028, 2.099, 9.404], [5.983, 7.542, 0.43], [4.072, 2.307, 1.598], [5.752, 10.615, 2.522], [8.778, 0.394, 6.619], [8.545, 9.965, 3.593]], "Hf": [[8.295, 7.62, 5.797], [8.953, 2.381, 1.843], [10.056, 8.024, 0.572], [0.552, 3.451, 4.105], [2.939, 5.239, 2.806], [0.402, 5.057, 0.706], [8.468, 4.549, 5.297], [1.599, 0.819, 1.586], [3.7, 2.084, 4.856], [0.439, 2.378, 7.19], [8.077, 5.634, 0.47], [4.828, 7.364, 8.182], [5.141, 4.774, 5.499], [0.517, 10.666, 4.898], [7.97, 8.672, 8.812], [0.517, 8.341, 6.784], [3.422, 7.813, 5.266], [10.351, 5.747, 8.19], [0.132, 0.069, 9.114], [5.969, 10.08, 5.695], [2.339, 7.975, 10.266], [2.764, 8.798, 2.355], [6.387, 4.471, 2.768], [0.056, 6.723, 3.401], [7.868, 10.173, 0.709], [5.616, 2.25, 7.52], [6.034, 7.459, 3.347], [8.664, 2.788, 9.631], [7.104, 1.786, 4.337], [4.255, 5.205, 10.612], [3.153, 10.349, 7.703], [4.785, 10.408, 10.445], [2.761, 4.903, 7.636], [7.201, 5.215, 8.127]], "N": [[8.79, 4.94, 9.367], [4.38, 8.791, 3.783], [7.206, 8.918, 4.399], [3.963, 3.375, 6.604], [8.823, 5.783, 6.847], [4.478, 1.033, 8.966], [3.961, 8.958, 9.182], [4.65, 5.938, 3.803], [6.763, 3.994, 6.491], [9.305, 0.383, 4.777], [4.089, 6.251, 6.62], [7.912, 7.689, 10.625], [2.939, 10.038, 0.778], [9.64, 6.298, 1.633], [0.877, 4.108, 8.042], [5.83, 6.143, 9.654], [6.956, 1.114, 6.342], [8.148, 3.362, 3.52], [6.037, 9.218, 1.329], [1.187, 7.89, 1.341], [1.787, 1.158, 8.362], [9.555, 1.555, 8.193], [9.983, 3.461, 0.435], [2.13, 9.348, 5.978], [7.574, 0.525, 2.608], [7.261, 6.08, 4.491], [6.448, 6.263, 1.679], [0.902, 4.876, 2.649], [5.396, 3.107, 4.09], [10.191, 8.142, 4.965]], "O": [[5.19, 1.03, 1.269], [4.027, 7.282, 0.769], [2.562, 3.926, 4.359], [6.768, 10.087, 9.658], [7.354, 3.767, 1.069], [9.235, 9.26, 2.046], [0.078, 1.964, 2.761], [2.447, 5.203, 0.723], [6.853, 7.333, 7.579], [1.333, 9.145, 8.812], [2.123, 7.05, 3.768], [3.14, 6.351, 9.159], [1.434, 10.176, 3.141], [4.732, 8.876, 6.691], [4.222, 0.676, 6.305], [4.526, 4.023, 1.612], [0.268, 0.641, 0.207], [1.3, 6.528, 7.079], [3.613, 3.814, 9.261], [5.371, 0.527, 4.107], [8.252, 1.326, 0.185], [9.645, 7.889, 7.915], [9.434, 9.629, 10.005], [10.554, 10.392, 6.924], [10.022, 3.069, 5.694], [10.313, 5.264, 4.621], [7.852, 9.57, 6.867], [3.031, 1.747, 2.899], [1.462, 1.683, 5.337], [6.761, 3.159, 8.956], [2.751, 2.134, 0.394], [0.353, 6.677, 9.954]]}}, "structure_relaxed_by_dft": {"cubic_cell_side_angstrom": 10.76, "positions_angstrom": {"Al": [[3.027, 2.111, 9.391], [5.933, 7.549, 0.431], [4.061, 2.316, 1.612], [5.731, 10.588, 2.531], [8.765, 0.395, 6.615], [8.559, 9.905, 3.607]], "Hf": [[8.277, 7.625, 5.812], [8.968, 2.327, 1.838], [10.056, 8.02, 0.548], [0.55, 3.45, 4.093], [2.918, 5.243, 2.813], [0.39, 5.004, 0.662], [8.459, 4.524, 5.298], [1.6, 0.827, 1.581], [3.709, 2.074, 4.852], [0.451, 2.372, 7.181], [8.013, 5.681, 0.457], [4.818, 7.361, 8.181], [5.133, 4.789, 5.492], [0.509, 10.667, 4.876], [7.954, 8.692, 8.791], [0.527, 8.341, 6.759], [3.428, 7.771, 5.245], [10.351, 5.75, 8.173], [0.147, 0.055, 9.097], [5.925, 10.057, 5.678], [2.326, 7.949, 10.261], [2.765, 8.802, 2.362], [6.424, 4.448, 2.771], [0.033, 6.717, 3.362], [7.854, 10.132, 0.723], [5.624, 2.254, 7.514], [6.02, 7.457, 3.322], [8.688, 2.776, 9.64], [7.149, 1.733, 4.327], [4.252, 5.204, 10.626], [3.145, 10.329, 7.693], [4.777, 10.421, 10.432], [2.76, 4.899, 7.641], [7.206, 5.212, 8.138]], "N": [[8.817, 4.946, 9.386], [4.39, 8.833, 3.8], [7.181, 8.899, 4.399], [3.953, 3.378, 6.593], [8.812, 5.77, 6.845], [4.468, 1.044, 8.952], [3.95, 8.961, 9.177], [4.572, 6.009, 3.837], [6.744, 3.998, 6.513], [9.263, 0.4, 4.771], [4.086, 6.239, 6.623], [7.868, 7.729, 10.631], [2.93, 10.024, 0.775], [9.621, 6.264, 1.574], [0.875, 4.1, 8.063], [5.835, 6.14, 9.644], [6.945, 1.108, 6.338], [8.175, 3.327, 3.521], [6.007, 9.2, 1.344], [1.173, 7.9, 1.348], [1.79, 1.157, 8.36], [9.553, 1.541, 8.18], [10.048, 3.346, 0.427], [2.124, 9.353, 5.947], [7.578, 0.486, 2.605], [7.221, 6.028, 4.444], [6.377, 6.232, 1.663], [0.882, 4.85, 2.612], [5.407, 3.115, 4.09], [10.142, 8.171, 4.935]], "O": [[5.177, 1.032, 1.29], [4.019, 7.287, 0.757], [2.553, 3.935, 4.354], [6.744, 10.083, 9.648], [7.406, 3.764, 1.078], [9.245, 9.219, 2.052], [0.094, 1.925, 2.786], [2.435, 5.255, 0.711], [6.858, 7.321, 7.585], [1.341, 9.13, 8.762], [2.078, 7.061, 3.755], [3.16, 6.351, 9.146], [1.452, 10.178, 3.139], [4.7, 8.848, 6.685], [4.246, 0.677, 6.31], [4.512, 4.032, 1.632], [0.245, 0.582, 0.223], [1.31, 6.524, 7.05], [3.627, 3.817, 9.257], [5.371, 0.556, 4.099], [8.249, 1.294, 0.174], [9.612, 7.882, 7.853], [9.429, 9.595, 9.959], [10.529, 10.373, 6.907], [10.019, 3.072, 5.693], [10.292, 5.268, 4.602], [7.817, 9.56, 6.857], [3.011, 1.768, 2.907], [1.468, 1.679, 5.34], [6.79, 3.154, 8.96], [2.751, 2.132, 0.395], [0.375, 6.701, 9.93]]}}, "run_times": ["melt and quench on the learned potential PET-MAD-S 1.6 (with VASP's single points, to correct its pressure), 6 runs (97 to 102 atoms): 8,356 to 9,440 s each on 4 vCPUs (AMD EPYC).", "r²SCAN+rVV10 relaxation in VASP, 6 runs (97 to 102 atoms): 484 to 602 s each on 16 vCPUs (AMD EPYC).", "r²SCAN response to a field in VASP, 4 runs (97 to 102 atoms): 945 to 2,781 s each on 16 vCPUs (AMD EPYC, Intel Xeon).", "r²SCAN+rVV10 force constants in VASP, 4 runs (97 to 102 atoms): 506 to 941 s each on 16 vCPUs (AMD EPYC, Intel Xeon).", "r²SCAN+rVV10 elastic constants in VASP, 6 runs (97 to 102 atoms): 948 to 1,542 s each on 16 vCPUs (AMD EPYC, Intel Xeon).", "HSE06 levels in VASP, 4 runs (97 to 102 atoms): 217 to 295 s each on 16 vCPUs (AMD EPYC, Intel Xeon).", "r²SCAN optical spectrum in VASP, 4 runs (97 to 102 atoms): 498 to 828 s each on 16 vCPUs (AMD EPYC, Intel Xeon)."]}